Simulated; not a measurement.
{"formula": "Ca6N3I2Cl", "space_group": "P-3m1", "property": "orbital make-up of the electronic states", "method": {"name": "r²SCAN, with Löwdin's projections of the states", "program": "our DFT code", "known_error": "In our tests on 61 crystals, our DFT code and VASP agreed within 0.05 eV on a centre and 1 point on a share nine times in ten, but another choice of orbitals often changes a share by 10 to 60% of itself, and typically moves a centre by 0.1 eV, or by 0.3 for an early metal's d and 0.7 for a metal's p."}, "notes": ["Our DFT code projects the states on free atoms' orbitals, made orthogonal by Löwdin's method, and our own script averages over energy, so counts and shares are approximate.", "A shell's centre is the mean energy of the middle 80% of its filled states, over all its element's atoms, and its marks are the means around their 10% and 90% points. Its count includes its share of the bonds, so a formally empty shell has one too.", "What a shell has below the lowest energy that is counted, as in the 2s bands of N, O and F, is left out, so its count can be short.", "Energies are from the valence-band top, and states are counted down to −12 eV. A shell may have gaps between its marks, so its centre is a mean and needn't be a level. Weight in a distant band can pull a mark far out, and the centre too.", "The shares of the highest filled and the lowest empty state are means over any states that are degenerate with them. Those within 0.3 eV can differ, since a flatter band nearby can outweigh that state.", "The rest of the states lies in shells that aren't named, such as most elements' outer s, or in no orbital, as between the atoms. Most metals' empty p shells aren't projected on, so their neighbours' counts and shares take in part of that weight.", "The empty d shell of Ca is projected on for the shares, and not for the counts.", "The d shell of Ca is wide enough to take in part of the neighbours' states, so its weight in the filled states can be too high.", "These states are calculated without spin–orbit coupling, which would split I 5p.", "The remaining notes are on the crystal's structure and ground state.", "The gap in r²SCAN is typically 20 to 30% too narrow, by our tests.", "With spin–orbit coupling a gap in r²SCAN is usually too narrow, so it needn't be nearer the real one than the gap without."], "values": {"filled_shells": {"N 2p": {"electrons_per_atom": 4.9, "centre_eV": -0.43, "lower_mark_eV": -1.0, "upper_mark_eV": -0.1}, "I 5p": {"electrons_per_atom": 5.7, "centre_eV": -2.97, "lower_mark_eV": -4.3, "upper_mark_eV": -1.2}, "Cl 3p": {"electrons_per_atom": 5.8, "centre_eV": -4.76, "lower_mark_eV": -5.4, "upper_mark_eV": -4.0}}, "shares_within_0.3_eV_of_the_valence_band_top_percent": {"N 2p": 76, "Ca 3d": 19, "I 5p": 2, "the rest": 3}, "shares_within_0.3_eV_of_the_conduction_band_bottom_percent": {"Ca 3d": 90, "N 2p": 1, "the rest": 9}, "shares_of_the_highest_filled_state_percent": {"N 2p": 56, "I 5p": 29, "Ca 3d": 13, "the rest": 1}, "shares_of_the_lowest_empty_state_percent": {"Ca 3d": 91, "the rest": 9}}, "structure": {"cell": {"a": 3.757, "c": 21.087}, "sites": [["Ca", "2c", 0, 0, 0.2895], ["Ca", "2d", "1/3", "2/3", 0.0569], ["Ca", "2d", "1/3", "2/3", 0.5965], ["N", "1a", 0, 0, 0], ["N", "2d", "1/3", "2/3", 0.3466], ["I", "2d", "1/3", "2/3", 0.8268], ["Cl", "1b", 0, 0, 0.5]], "relaxed_in": "r²SCAN", "starting_structure": "a calculated one, made by putting other elements into a structure from the Materials Project or the Crystallography Open Database and relaxing it with the learned potential PET-OMat"}, "ground_state": {"method": "r²SCAN", "program": "our DFT code", "energy_above_hull_meV_per_atom": 9, "magnetic_order": "none"}, "run_times": {"this_property": ["Our DFT code, r²SCAN single point with density of states, 2 runs (12 atoms, 192 k-points, 867-point k-mesh for the density of states): 18 to 24 s each on 16 vCPUs (Intel Xeon).", "Of these, the runs added for the analysis of the shells (methods run: r²SCAN) used 4.8 vCPU-minutes.", "Of these, the runs added for the analysis of the band edges (methods run: r²SCAN) used 6.4 vCPU-minutes.", "A calculation may also rest on runs that weren't added for it."]}}